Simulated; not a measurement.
{"formula": "Bi4MgS7", "space_group": "Cm", "property": "orbital make-up of the electronic states", "method": {"name": "r²SCAN+rVV10, with Löwdin's projections of the states", "program": "our DFT code", "known_error": "In our tests on 61 crystals, our DFT code and VASP agreed within 0.05 eV on a centre and 1 point on a share nine times in ten, but another choice of orbitals often changes a share by 10 to 60% of itself, and typically moves a centre by 0.1 eV, or by 0.3 for an early metal's d and 0.7 for a metal's p."}, "notes": ["Our DFT code projects the states on free atoms' orbitals, made orthogonal by Löwdin's method, and our own script averages over energy, so counts and shares are approximate.", "A shell's centre is the mean energy of the middle 80% of its filled states, over all its element's atoms, and its marks are the means around their 10% and 90% points. Its count includes its share of the bonds, so a formally empty shell has one too.", "Energies are from the valence-band top, and states are counted down to −17 eV. A shell may have gaps between its marks, so its centre is a mean and needn't be a level. Weight in a distant band can pull a mark far out, and the centre too.", "The shares of the highest filled and the lowest empty state are means over any states that are degenerate with them. Those within 0.3 eV can differ, since a flatter band nearby can outweigh that state.", "The rest of the states lies in shells that aren't named, such as most elements' outer s, or in no orbital, as between the atoms. Most metals' empty p shells aren't projected on, so their neighbours' counts and shares take in part of that weight.", "These states are calculated without spin–orbit coupling, which would split Bi 6p, and could mix or swap the make-up of the band edges.", "The remaining notes are on the crystal's structure and ground state.", "Without spin–orbit coupling, the gap in r²SCAN+rVV10 of a compound of Pb, Bi or Po can be far wider than the real one, as it is in PbTe and Bi₂Te₃.", "With spin–orbit coupling a gap in r²SCAN+rVV10 is usually too narrow, so it needn't be nearer the real one than the gap without."], "values": {"filled_shells": {"Bi 6s": {"electrons_per_atom": 1.9, "centre_eV": -10.09, "lower_mark_eV": -13.7, "upper_mark_eV": -3.2}, "Bi 6p": {"electrons_per_atom": 2.2, "centre_eV": null, "lower_mark_eV": null, "upper_mark_eV": -1.9}, "S 3p": {"electrons_per_atom": 4.8, "centre_eV": -2.37, "lower_mark_eV": -5.0, "upper_mark_eV": -0.8}}, "shares_within_0.3_eV_of_the_valence_band_top_percent": {"S 3p": 82, "Bi 6s": 12, "Bi 6p": 3, "the rest": 2}, "shares_within_0.3_eV_of_the_conduction_band_bottom_percent": {"Bi 6p": 68, "S 3p": 12, "Bi 6s": 1, "the rest": 19}, "shares_of_the_highest_filled_state_percent": {"S 3p": 85, "Bi 6s": 12, "Bi 6p": 1, "the rest": 2}, "shares_of_the_lowest_empty_state_percent": {"Bi 6p": 70, "S 3p": 7, "the rest": 23}}, "structure": {"cell": {"a": 12.886, "b": 3.947, "c": 12.023, "beta": 105.45}, "sites": [["Bi", "2a", 0, 0, 0], ["Bi", "2a", 0.1488, 0, 0.4322], ["Bi", "2a", 0.3107, 0, 0.1561], ["Bi", "2a", 0.6603, 0, 0.7467], ["Mg", "2a", 0.8982, 0, 0.5737], ["S", "2a", 0.0268, 0, 0.7719], ["S", "2a", 0.2847, 0, 0.6383], ["S", "2a", 0.3425, 0, 0.9466], ["S", "2a", 0.528, 0, 0.5348], ["S", "2a", 0.6608, 0, 0.0412], ["S", "2a", 0.7701, 0, 0.3745], ["S", "2a", 0.9664, 0, 0.2128]], "relaxed_in": "r²SCAN+rVV10", "starting_structure": "a calculated one from the Alexandria database"}, "ground_state": {"method": "r²SCAN+rVV10", "program": "our DFT code", "energy_above_hull_meV_per_atom": 18, "magnetic_order": "none"}, "notes_on_the_results": {"notes": ["Part of Bi 6p lies far down, among the s bands, which pull its lower mark down to −12.4 eV, and can pull its centre too, which comes out at −4.43 eV, so neither is given as a value."]}, "run_times": {"this_property": ["Our DFT code, r²SCAN+rVV10 single point with density of states (12 atoms, 147 k-points, 1,125-point k-mesh for the density of states): 62 s on 16 vCPUs (AMD EPYC)."]}}